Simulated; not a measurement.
{"formula": "ScPd6Cu5", "space_group": "Cmmm", "property": "optical response and colour of a metal", "method": {"name": "r²SCAN", "program": "dft", "known_error": "In our tests on 21 metals, its reflectance near 633 nm missed the measured one by 4 percentage points in the median, but by 19 to 28 in copper, TiN and AuAl₂, and in an earlier test by 38 in VN."}, "notes": ["The spectrum is that of independent particles, without local fields or spin–orbit coupling. The free electrons' damping isn't calculated, but taken as 0.1 eV. The transitions between bands are smeared by 0.1 eV, and their lifetimes, which would smooth peaks and dips, are left out.", "A reflectance is a flat surface's at normal incidence, and the colour is that of its mirror reflection in daylight. They and ε are means over polarisations. The film is free-standing and has that mean ε, and the sunlight is AM1.5G. The sphere is far smaller than the wavelength, and a value for a range is a mean over photon energy.", "r²SCAN puts the filled d bands of Cu too high, so any transitions from them begin too low, in a true metal by some tenths of an eV.", "The lowest plasmon is taken as the first energy at which ε₁ rises through zero with an ε₂ under 2, or under 5 if that zero is sharp."], "values": {"unscreened_plasma_energy_of_free_electrons_eV": 4.64, "least_unscreened_plasma_energy_over_polarisations_eV": 4.2, "polarisation_of_plasmon_and_onset": "along a", "lowest_plasmon_eV": null, "interband_onset_eV": null, "reflectance_percent": {"450 nm": 56, "550 nm": 59, "633 nm": 60, "650 nm": 61}, "permittivity_at_633_nm": {"ε1": -5.1, "ε2": 23}, "interband_ε2": {"0.5 eV": 27, "0.75 eV": 38, "1 eV": 33, "1.25 eV": 36, "1.5 eV": 33, "2 eV": 22, "3 eV": 13, "5 eV": 6.2}, "plasmonic_quality_−ε1/ε2_at_633_nm": 0.22, "colour_CIELAB": {"L*": 81, "a*": 0, "b*": 2, "C*": 2}, "sunlight_absorbed_by_an_opaque_piece_percent": 38, "daylight_through_a_10_nm_film_percent": 21, "width_of_hyperbolic_range_eV": 0.0, "absorption_of_a_small_sphere_in_water_um2_per_um3": {"400 to 700 nm": 16, "700 to 1350 nm": 4.4}, "mean_interband_ε2_from_800_to_2500_nm": 34}, "structure": {"cell": {"a": 4.251, "b": 12.723, "c": 6.124}, "sites": [["Sc", "2a", 0, 0, 0], ["Pd", "4l", 0, 0.5, 0.259], ["Pd", "8n", 0, 0.1699, 0.2552], ["Cu", "2d", 0, 0, 0.5], ["Cu", "4i", 0, 0.3327, 0], ["Cu", "4j", 0, 0.3357, 0.5]], "relaxed_in": "r²SCAN", "starting_structure": "a calculated one from the Alexandria database"}, "ground_state": {"method": "r²SCAN", "program": "dft", "energy_above_hull_meV_per_atom": 15, "magnetic_order": "none"}, "notes_on_the_results": {"notes": ["The free electrons' plasma energy is 4.64 eV (5.0 along a, 4.2 along b and 4.7 along c). The plasmon is given for light polarised along a, where the crystal conducts best. That polarisation's ε₁ first rises through zero at 1.22 eV, but with an ε₂ of 30 that is too damped to count as a plasmon. That polarisation has no plasmon up to 24 eV.", "Up to 8 eV, the mean ε₂ of the transitions between bands has a local peak of 39 at 0.8 eV. For light polarised along a, the ε₂ of the transitions between bands is already over 1 at 0.3 eV, the lowest energy that is looked at, so no onset is given.", "At 633 nm, depending on the polarisation, it reflects 59% along a, 63% along b and 60% along c, a contrast of 3 points by the unrounded values.", "The absorption of a small sphere of it in water has no strong, clear peak between 0.5 and 5 eV, but rises to 78 μm² per μm³ by 5 eV. The sphere's plasmon needs ε₁ near −3.5 and a small ε₂.", "From 0.58 eV to 1.21 eV, ε₁ is negative for one polarisation and positive for another, and that is the widest of several such stretches. But to count as hyperbolic it has to be larger in size than ε₂ in both, and no such range is 0.05 eV wide. Within that stretch it comes nearest at 0.68 eV, where ε is −27 + 24i along a, 8.0 + 50i along b and −3.0 + 53i along c."]}, "run_times": {"this_property": ["r²SCAN single point with independent-particle optics (12 atoms, 360 k-points, 180-point k-mesh for the optics, 196 bands, k·p interpolation between the k-points): 4.7 min on 4 vCPUs (Intel Xeon)."]}}